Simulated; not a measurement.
{"material": "monolayer SnO on 1T-TaS₂", "family": "contacts to monolayer semiconductors", "design": {"channel": "SnO", "contact": "1T-TaS2", "face": null}, "system": "monolayer SnO on 1T-TaS₂", "channel": "SnO", "contact": "1T-TaS₂", "contact_structure": "1T", "contact_face": "(0001)", "method": "One unstrained sheet on a slab of the contact, relaxed in r²SCAN+rVV10 by our DFT code, with 0.1 eV of Gaussian smearing, from a structure that the learned potential PET-MAD had chosen and relaxed. The free sheet's HSE06 band edges, with spin–orbit shifts from r²SCAN in VASP, are placed by the electrostatic potential at the sheet's innermost atoms. The values are the cells' weighted mean.", "check_against_measurements": {"summary": "Against published spectra of 18 monolayers on clean conductors (such as those of Bruix et al.), hole barriers were 0.20 eV off (root mean square, and 0.64 at worst), and the change from one channel to another 0.13 eV off, while three monolayer transistors' electron barriers (Xing et al. and Liu et al.) were 0.16 to 0.63 eV under the calculated ones. The change from one contact to another is much less sure: in those spectra it was 0.23 eV off, no better than predicting no change (0.20), and in devices, mostly of thicker flakes that were calculated as one sheet, it was 0.34 eV off against 0.42, a gain that rests on one laboratory's series, with only 5 of 14 large calculated changes measured at half their size or more. One more measured contact gave no result, as its relaxation didn't settle. A later comparison, with one spectrum each of MoSSe, WSSe, PtTe₂, phosphorene, arsenene and PbI₂ (such as that of Sakano et al.), was worse: their hole barriers were 0.38 eV off (0.73 for phosphorene), and a change of channel 0.41 eV, against 0.73 for predicting none. Beyond those, only the dichalcogenides of Mo and W, PtSe₂, InSe and GaSe were compared. The other properties, the metallic compounds and most of the other contacts weren't.", "properties": {"electron barrier": {"bar": "missed, with an error of 0.23 eV in a change of contact in spectra, against 0.20 for predicting no change, though it met the bar in devices and, over all the spectra, for a change of channel", "least_change_taken_as_resolved": "0.45 eV"}, "hole barrier": {"bar": "missed, with an error of 0.23 eV in a change of contact in spectra, against 0.20 for predicting no change, though it met the bar in devices and, over all the spectra, for a change of channel", "least_change_taken_as_resolved": "0.45 eV"}}, "failed": {"a barrier's change between two contacts, against spectra": "an error in a change of 0.23 eV, against a bar of 0.40 and 0.20 for predicting no change, though it beat that against devices"}}, "limits": "This is an ideal, clean and static contact to an undoped sheet, unlike a metal that is evaporated straight onto one. The free sheet's edges are moved rigidly, which leaves out the contact's screening of the gap and the mixing of their states. Barriers read from transistors can be far lower. Only pure Fe, Co and Ni have spin, and no charge density wave is looked for, though a contact's free top layer can relax into one. The sheet can shift one thin slab's work function by up to about 0.3 eV.", "definitions": "The electron barrier is the sheet's conduction edge less the Fermi level, and the hole barrier the Fermi level less its valence edge. The spacing is between the two facing planes of atoms. The work of separation parts the two without letting either relax.", "free_sheet": {"structure": "litharge type", "lattice_A": [3.755, 3.755], "ionisation_energy_eV": 6.131, "electron_affinity_eV": 2.143}, "values": {"electron_barrier_eV": 2.711, "hole_barrier_eV": 1.278, "work_function_of_slab_underside_eV": 5.19, "vacuum_level_change_on_adding_sheet_eV": -0.304, "rigid_work_of_separation_J_per_m2": 0.243, "spacing_between_outer_planes_A": 3.472}, "cells": [{"contact_thickness": "2 layers", "contact_strains": [0.0082, -0.0021], "area_A2": 197.39, "weight": 1, "values": {"electron_barrier_eV": 2.711, "hole_barrier_eV": 1.278, "work_function_of_slab_underside_eV": 5.19, "vacuum_level_change_on_adding_sheet_eV": -0.304, "rigid_work_of_separation_J_per_m2": 0.243, "spacing_between_outer_planes_A": 3.472}, "largest_force_eV_per_A": 0.014, "structure_from_learned_potential": {"cell_A": [[-11.265, 7.51, 0.0], [-3.755, -15.019, 0.0], [0.0, 0.0, 29.119]], "symbols": ["Sn", "Sn", "O", "O", "Sn", "Sn", "O", "O", "Sn", "Sn", "O", "O", "Sn", "Sn", "O", "O", "Sn", "Sn", "O", "O", "Sn", "Sn", "O", "O", "Sn", "Sn", "O", "O", "Sn", "Sn", "O", "O", "Sn", "Sn", "O", "O", "Sn", "Sn", "O", "O", "Sn", "Sn", "O", "O", "Sn", "Sn", "O", "O", "Sn", "Sn", "O", "O", "Sn", "Sn", "O", "O", "S", "S", "S", "S", "S", "S", "S", "S", "S", "S", "S", "S", "S", "S", "S", "S", "S", "S", "S", "S", "Ta", "Ta", "Ta", "Ta", "Ta", "Ta", "Ta", "Ta", "Ta", "Ta", "Ta", "Ta", "Ta", "Ta", "Ta", "Ta", "Ta", "Ta", "Ta", "Ta", "S", "S", "S", "S", "S", "S", "S", "S", "S", "S", "S", "S", "S", "S", "S", "S", "S", "S", "S", "S", "S", "S", "S", "S", "S", "S", "S", "S", "S", "S", "S", "S", "S", "S", "S", "S", "S", "S", "S", "S", "Ta", "Ta", "Ta", "Ta", "Ta", "Ta", "Ta", "Ta", "Ta", "Ta", "Ta", "Ta", "Ta", "Ta", "Ta", "Ta", "Ta", "Ta", "Ta", "Ta", "S", "S", "S", "S", "S", "S", "S", "S", "S", "S", "S", "S", "S", "S", "S", "S", "S", "S", "S", "S"], "positions_A": [[-20.601, -1.484, 22.072], [-18.741, 0.392, 19.699], [-20.613, 0.396, 20.903], [-18.736, -1.482, 20.887], [-20.6, 2.277, 22.064], [-18.735, 4.157, 19.682], [-20.602, 4.156, 20.897], [-18.738, 2.279, 20.869], [-20.585, 6.018, 22.085], [-18.738, 7.917, 19.711], [-20.595, 7.905, 20.939], [-18.726, 6.032, 20.882], [-20.591, 9.776, 22.118], [-18.749, 11.664, 19.736], [-20.605, 11.665, 20.97], [-18.732, 9.786, 20.922], [-16.852, -5.221, 22.065], [-14.972, -3.336, 19.712], [-16.856, -3.344, 20.885], [-14.973, -5.217, 20.898], [-16.859, -1.472, 22.059], [-14.973, 0.419, 19.715], [-16.866, 0.406, 20.888], [-14.978, -1.457, 20.899], [-16.867, 2.286, 22.053], [-14.958, 4.152, 19.705], [-16.854, 4.155, 20.867], [-14.976, 2.283, 20.916], [-16.848, 6.029, 22.045], [-14.961, 7.907, 19.695], [-16.846, 7.912, 20.876], [-14.968, 6.031, 20.884], [-16.84, 9.78, 22.062], [-14.981, 11.66, 19.697], [-16.857, 11.661, 20.895], [-14.969, 9.789, 20.886], [-13.098, -5.217, 22.081], [-11.214, -3.349, 19.723], [-13.1, -3.339, 20.904], [-11.223, -5.226, 20.908], [-13.103, -1.472, 22.081], [-11.198, 0.398, 19.755], [-13.095, 0.406, 20.907], [-11.213, -1.478, 20.935], [-13.102, 2.274, 22.094], [-11.2, 4.151, 19.765], [-13.093, 4.149, 20.928], [-11.207, 2.271, 20.946], [-13.107, 6.035, 22.088], [-11.212, 7.906, 19.739], [-13.096, 7.913, 20.914], [-11.216, 6.036, 20.948], [-9.337, 6.042, 22.119], [-7.476, 7.901, 19.727], [-9.344, 7.915, 20.938], [-7.471, 6.033, 20.931], [0.019, 0.02, 16.044], [-2.812, 1.925, 16.201], [-3.023, -1.513, 16.109], [-3.198, -4.939, 16.19], [-3.369, -8.254, 16.272], [-3.59, -11.601, 16.152], [-5.655, 3.772, 16.331], [-5.807, 0.428, 16.23], [-6.021, -3.025, 16.188], [-6.183, -6.43, 16.342], [-6.387, -9.732, 16.34], [-8.404, 5.642, 16.209], [-8.637, 2.236, 16.332], [-8.848, -1.075, 16.315], [-8.973, -4.494, 16.216], [-9.16, -7.9, 16.355], [-11.446, 4.117, 16.096], [-11.619, 0.759, 16.259], [-11.876, -2.585, 16.185], [-11.974, -5.964, 16.138], [-2.059, 0.204, 14.676], [-4.823, 2.195, 14.72], [-5.187, -1.322, 14.735], [-5.251, -4.966, 14.708], [-5.337, -8.168, 14.747], [-5.632, -11.307, 14.71], [-7.532, 3.717, 14.754], [-7.789, 0.538, 14.725], [-8.05, -2.697, 14.755], [-8.031, -6.433, 14.742], [-8.308, -9.657, 14.771], [-10.23, 5.686, 14.683], [-10.432, 2.206, 14.711], [-10.729, -0.947, 14.702], [-10.817, -4.165, 14.743], [-10.885, -7.784, 14.717], [-2.194, -3.414, 14.662], [-2.202, -6.78, 14.714], [-13.875, -2.358, 14.662], [-13.872, -5.712, 14.678], [-1.068, -1.634, 13.29], [-3.948, 0.276, 13.229], [-4.135, -3.148, 13.279], [-4.222, -6.532, 13.23], [-4.478, -9.86, 13.129], [-4.641, -13.214, 13.255], [-6.682, 2.124, 13.152], [-6.935, -1.222, 13.133], [-7.113, -4.63, 13.275], [-7.244, -8.05, 13.179], [-7.469, -11.348, 13.145], [-9.479, 3.962, 13.196], [-9.665, 0.612, 13.109], [-9.864, -2.691, 13.123], [-10.023, -6.089, 13.269], [-10.262, -9.545, 13.244], [-12.473, 2.461, 13.21], [-12.675, -0.885, 13.119], [-12.833, -4.181, 13.193], [-13.012, -7.609, 13.27], [0.0, 0.0, 10.018], [-2.816, 1.877, 10.018], [-3.004, -1.502, 10.018], [-3.192, -4.881, 10.018], [-3.379, -8.261, 10.018], [-3.567, -11.64, 10.018], [-5.632, 3.755, 10.018], [-5.82, 0.376, 10.018], [-6.008, -3.004, 10.018], [-6.196, -6.383, 10.018], [-6.383, -9.763, 10.018], [-8.448, 5.632, 10.018], [-8.636, 2.253, 10.018], [-8.824, -1.126, 10.018], [-9.012, -4.506, 10.018], [-9.199, -7.885, 10.018], [-11.452, 4.13, 10.018], [-11.64, 0.751, 10.018], [-11.828, -2.628, 10.018], [-12.016, -6.008, 10.018], [-1.94, 0.125, 8.513], [-4.756, 2.003, 8.513], [-4.944, -1.377, 8.513], [-5.132, -4.756, 8.513], [-5.319, -8.136, 8.513], [-5.507, -11.515, 8.513], [-7.572, 3.88, 8.513], [-7.76, 0.501, 8.513], [-7.948, -2.879, 8.513], [-8.136, -6.258, 8.513], [-8.323, -9.638, 8.513], [-10.388, 5.758, 8.513], [-10.576, 2.378, 8.513], [-10.764, -1.001, 8.513], [-10.952, -4.381, 8.513], [-11.14, -7.76, 8.513], [-2.128, -3.254, 8.513], [-2.316, -6.634, 8.513], [-13.768, -2.503, 8.513], [-13.956, -5.883, 8.513], [-1.064, -1.627, 7.0], [-3.88, 0.25, 7.0], [-4.068, -3.129, 7.0], [-4.256, -6.508, 7.0], [-4.443, -9.888, 7.0], [-4.631, -13.267, 7.0], [-6.696, 2.128, 7.0], [-6.884, -1.252, 7.0], [-7.072, -4.631, 7.0], [-7.259, -8.01, 7.0], [-7.447, -11.39, 7.0], [-9.512, 4.005, 7.0], [-9.7, 0.626, 7.0], [-9.888, -2.754, 7.0], [-10.076, -6.133, 7.0], [-10.263, -9.512, 7.0], [-12.516, 2.503, 7.0], [-12.704, -0.876, 7.0], [-12.892, -4.256, 7.0], [-13.08, -7.635, 7.0]]}, "structure_after_dft": {"cell_A": [[-11.265, 7.51, 0.0], [-3.755, -15.019, 0.0], [0.0, 0.0, 29.119]], "symbols": ["Sn", "Sn", "O", "O", "Sn", "Sn", "O", "O", "Sn", "Sn", "O", "O", "Sn", "Sn", "O", "O", "Sn", "Sn", "O", "O", "Sn", "Sn", "O", "O", "Sn", "Sn", "O", "O", "Sn", "Sn", "O", "O", "Sn", "Sn", "O", "O", "Sn", "Sn", "O", "O", "Sn", "Sn", "O", "O", "Sn", "Sn", "O", "O", "Sn", "Sn", "O", "O", "Sn", "Sn", "O", "O", "S", "S", "S", "S", "S", "S", "S", "S", "S", "S", "S", "S", "S", "S", "S", "S", "S", "S", "S", "S", "Ta", "Ta", "Ta", "Ta", "Ta", "Ta", "Ta", "Ta", "Ta", "Ta", "Ta", "Ta", "Ta", "Ta", "Ta", "Ta", "Ta", "Ta", "Ta", "Ta", "S", "S", "S", "S", "S", "S", "S", "S", "S", "S", "S", "S", "S", "S", "S", "S", "S", "S", "S", "S", "S", "S", "S", "S", "S", "S", "S", "S", "S", "S", "S", "S", "S", "S", "S", "S", "S", "S", "S", "S", "Ta", "Ta", "Ta", "Ta", "Ta", "Ta", "Ta", "Ta", "Ta", "Ta", "Ta", "Ta", "Ta", "Ta", "Ta", "Ta", "Ta", "Ta", "Ta", "Ta", "S", "S", "S", "S", "S", "S", "S", "S", "S", "S", "S", "S", "S", "S", "S", "S", "S", "S", "S", "S"], "positions_A": [[-20.632, -1.498, 21.953], [-18.758, 0.414, 19.63], [-20.633, 0.401, 20.815], [-18.76, -1.48, 20.777], [-20.626, 2.264, 22.005], [-18.758, 4.148, 19.637], [-20.619, 4.154, 20.852], [-18.757, 2.282, 20.825], [-20.585, 6.01, 22.042], [-18.76, 7.878, 19.629], [-20.599, 7.884, 20.873], [-18.731, 6.015, 20.827], [-20.578, 9.772, 22.023], [-18.759, 11.641, 19.613], [-20.605, 11.644, 20.846], [-18.735, 9.76, 20.795], [-16.882, -5.238, 21.944], [-14.982, -3.321, 19.654], [-16.879, -3.346, 20.789], [-14.99, -5.22, 20.799], [-16.902, -1.477, 21.981], [-14.987, 0.414, 19.676], [-16.885, 0.408, 20.821], [-15.003, -1.462, 20.851], [-16.881, 2.286, 21.997], [-14.969, 4.118, 19.628], [-16.856, 4.141, 20.787], [-14.982, 2.269, 20.861], [-16.835, 6.023, 21.953], [-14.973, 7.882, 19.572], [-16.847, 7.885, 20.75], [-14.962, 6.012, 20.762], [-16.842, 9.762, 21.93], [-14.992, 11.666, 19.59], [-16.868, 11.647, 20.766], [-14.981, 9.773, 20.733], [-13.121, -5.235, 21.994], [-11.225, -3.342, 19.686], [-13.119, -3.338, 20.846], [-11.241, -5.224, 20.829], [-13.127, -1.48, 22.041], [-11.214, 0.37, 19.719], [-13.108, 0.392, 20.861], [-11.227, -1.486, 20.909], [-13.105, 2.274, 22.033], [-11.212, 4.115, 19.676], [-13.091, 4.128, 20.832], [-11.21, 2.248, 20.881], [-13.104, 6.035, 21.963], [-11.217, 7.915, 19.625], [-13.104, 7.903, 20.772], [-11.218, 6.025, 20.8], [-9.342, 6.035, 21.98], [-7.478, 7.92, 19.622], [-9.352, 7.916, 20.811], [-7.484, 6.023, 20.776], [0.007, -0.021, 16.003], [-2.812, 1.917, 16.153], [-2.979, -1.529, 16.112], [-3.164, -4.911, 16.118], [-3.359, -8.257, 16.23], [-3.576, -11.604, 16.118], [-5.633, 3.77, 16.296], [-5.836, 0.418, 16.191], [-5.968, -3.023, 16.124], [-6.177, -6.443, 16.2], [-6.359, -9.738, 16.28], [-8.406, 5.599, 16.21], [-8.657, 2.27, 16.283], [-8.846, -1.081, 16.195], [-9.003, -4.499, 16.084], [-9.182, -7.951, 16.268], [-11.407, 4.116, 16.094], [-11.663, 0.778, 16.22], [-11.856, -2.564, 16.153], [-12.033, -5.986, 16.019], [-2.126, 0.186, 14.645], [-4.835, 2.147, 14.673], [-4.986, -1.235, 14.68], [-5.146, -4.962, 14.641], [-5.23, -8.261, 14.667], [-5.567, -11.344, 14.634], [-7.495, 3.731, 14.695], [-7.833, 0.631, 14.669], [-7.872, -2.671, 14.693], [-8.175, -6.451, 14.684], [-8.239, -9.764, 14.712], [-10.166, 5.687, 14.599], [-10.501, 2.227, 14.65], [-10.817, -0.87, 14.631], [-10.96, -4.192, 14.669], [-11.02, -7.858, 14.662], [-2.004, -3.397, 14.586], [-2.252, -6.77, 14.632], [-13.814, -2.373, 14.595], [-14.112, -5.781, 14.608], [-1.05, -1.617, 13.22], [-3.938, 0.308, 13.098], [-4.076, -3.137, 13.266], [-4.244, -6.558, 13.118], [-4.437, -9.896, 13.03], [-4.693, -13.231, 13.106], [-6.682, 2.111, 13.076], [-6.886, -1.181, 13.118], [-7.093, -4.626, 13.261], [-7.244, -8.051, 13.175], [-7.452, -11.398, 13.079], [-9.454, 3.95, 13.133], [-9.666, 0.602, 13.045], [-9.853, -2.706, 13.15], [-10.066, -6.116, 13.204], [-10.223, -9.559, 13.182], [-12.473, 2.445, 13.097], [-12.674, -0.893, 13.024], [-12.88, -4.236, 13.135], [-13.041, -7.613, 13.171], [0.0, 0.0, 10.186], [-2.816, 1.877, 10.186], [-3.004, -1.502, 10.186], [-3.192, -4.881, 10.186], [-3.379, -8.261, 10.186], [-3.567, -11.64, 10.186], [-5.632, 3.755, 10.186], [-5.82, 0.376, 10.186], [-6.008, -3.004, 10.186], [-6.196, -6.383, 10.186], [-6.383, -9.763, 10.186], [-8.448, 5.632, 10.186], [-8.636, 2.253, 10.186], [-8.824, -1.126, 10.186], [-9.012, -4.506, 10.186], [-9.199, -7.885, 10.186], [-11.452, 4.13, 10.186], [-11.64, 0.751, 10.186], [-11.828, -2.628, 10.186], [-12.016, -6.008, 10.186], [-1.94, 0.125, 8.674], [-4.756, 2.003, 8.674], [-4.944, -1.377, 8.674], [-5.132, -4.756, 8.674], [-5.319, -8.136, 8.674], [-5.507, -11.515, 8.674], [-7.572, 3.88, 8.674], [-7.76, 0.501, 8.674], [-7.948, -2.879, 8.674], [-8.136, -6.258, 8.674], [-8.323, -9.638, 8.674], [-10.388, 5.758, 8.674], [-10.576, 2.378, 8.674], [-10.764, -1.001, 8.674], [-10.952, -4.381, 8.674], [-11.14, -7.76, 8.674], [-2.128, -3.254, 8.674], [-2.316, -6.634, 8.674], [-13.768, -2.503, 8.674], [-13.956, -5.883, 8.674], [-1.064, -1.627, 7.157], [-3.88, 0.25, 7.157], [-4.068, -3.129, 7.157], [-4.256, -6.508, 7.157], [-4.443, -9.888, 7.157], [-4.631, -13.267, 7.157], [-6.696, 2.128, 7.157], [-6.884, -1.252, 7.157], [-7.072, -4.631, 7.157], [-7.259, -8.01, 7.157], [-7.447, -11.39, 7.157], [-9.512, 4.005, 7.157], [-9.7, 0.626, 7.157], [-9.888, -2.754, 7.157], [-10.076, -6.133, 7.157], [-10.263, -9.512, 7.157], [-12.516, 2.503, 7.157], [-12.704, -0.876, 7.157], [-12.892, -4.256, 7.157], [-13.08, -7.635, 7.157]]}}], "notes_on_the_results": {"notes": ["the contact's top layer has distorted, by up to 0.23 Å, as in a charge density wave that fits this cell or by the sheet's pull, while the slab's bottom was held flat, so the barriers and the step in the vacuum level include any change that this makes in the contact"]}, "run_times": ["starting structure from the learned potential PET-MAD (176 atoms): 98 s on 16 vCPUs (Intel Xeon).", "r²SCAN+rVV10 relaxation in our DFT code (176 atoms): 3,844 s on 60 vCPUs (Intel Xeon).", "r²SCAN+rVV10 single point in our DFT code (176 atoms): 376 s on 60 vCPUs (AMD EPYC).", "r²SCAN+rVV10 single points on the whole and its two parts in our DFT code (176 atoms): 495 s on 60 vCPUs (Intel Xeon)."]}